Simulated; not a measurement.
{"fragment": "SiBr2I2", "formula": "SiBr2I2", "face": "ZrSi₂(021)", "about": "Part of a network of reactions for the thermal atomic layer deposition of ZrSi2 on itself. The slab was cut from the crystal at rev-vdW-DF2's lattice (a = 3.698, b = 14.789, c = 3.674 Å), and is 8.9 Å thick, with its lowest 56% of atoms held and Si outermost. In rev-vdW-DF2 it had the lowest surface energy, by only 2.8%, of 36 endings of 9 low-index faces that aren't polar, each in its smallest cell, at chemical potentials midway between those of the film's equilibria with its two neighbouring solids. In rev-vdW-DF2's tests of this slab with Cl, CO and an adatom, a finer k-mesh than the energies' moved an energy of adsorption by up to 0.02 eV (1.3%), a wider cell (where the site was the same) by 0.03 eV (2.3%), and more held layers by 0.10 eV (7.1%), where the percentages are of those energies' mean size. By rev-vdW-DF2's static energies this ending would take up more Si even at the film's Si-poor limit, so a lone fragment here binds to a face that would probably be partly covered.", "method": "Plane-wave PAW DFT. rev-vdW-DF2 made the structures and vibrations, from starts that learned potentials proposed, and r²SCAN+rVV10, optB88-vdW and RPBE are single points on those structures. optB88-vdW is close kin to rev-vdW-DF2, so their agreement shows little, and RPBE has no dispersion, so it binds large fragments too weakly. A star marks what is adsorbed. Each fragment is alone in its cell on a clean face, where a film that grows is crowded and rough. Energies are electronic, with no zero-point energy unless they say so. The slab is Zr18Si36, with its lowest 30 atoms held, in a cell of 0.92 nm² by 27.5 Å, with a dipole correction. Its k-mesh is 2×2 shifted for structures and 3×3 for energies, which are extrapolated from a Gaussian smearing of 0.2 eV. Each energy had a search for lower electronic states. rev-vdW-DF2's also tested for a magnet, and the other methods have spin only where it found one. Free molecules and solids were relaxed in rev-vdW-DF2 too, in cells and meshes of their own, and each method has one cutoff for them and the slab. Atoms count as bonded within 1.22 times the sum of their covalent radii plus 0.1 Å, and hollows of different stacking aren't told apart. Wavenumbers are with the slab held still, so by the reduced mass the stretch of a bond to one of its atoms is too low, by up to about half where that atom is much the lighter.", "search": "The learned potential PET-MAD relaxed 112 starts, which were made by bringing the free molecule down onto the face, so a form that lies behind a barrier isn't among them. It then tried 96 changes to the lowest. Another learned potential relaxed 144 more starts. DFT relaxed 5 of the proposed structures.", "known_errors": ["Against 9 binding energies of H, O and small molecules on Ru, Rh and Ir, derived from measurements, the mean absolute error was 0.33 eV (29% of the mean size) in rev-vdW-DF2, 0.49 (43%) in r²SCAN+rVV10, 0.33 (29%) in optB88-vdW and 0.29 (25%) in RPBE. In rev-vdW-DF2, all of them were too strong. RPBE's error is mostly that of NH₃ and two alkanes, which it binds too weakly or not at all. In rev-vdW-DF2, 7 differences between them of over 0.2 eV (0.61 on average) were 25% off, and 100% had the right sign. So rev-vdW-DF2 missed our pass mark (0.2 eV and 25%, with differences under 50% off and 85% right in sign). Trends between faces are barely tested. No measured case had a halogen, a precursor or a large ligand, or was on Mo or a compound.", "A random 75 early fragments were searched again, about three times as hard and from another seed. In rev-vdW-DF2 that found a state over 0.1 eV lower (3% of a mean formation energy) in 6 of them, by at most 0.8 eV. The larger ones among them had had about 50 to 65 starts on PET-MAD, where later ones have 112."], "adsorption_energy_eV": {"reaction": "SiBr2I2(g) → SiBr2I2*", "rev-vdW-DF2": -0.87, "r²SCAN+rVV10": -0.74, "optB88-vdW": -0.96, "RPBE": 0.13, "range": "1.09 eV, 161% of their mean size (0.22 eV without RPBE)", "signs": "differ, but only by RPBE's"}, "formation_energy_eV": {"reaction": "2 HBr(g) + SiH4(g) + 2 HI(g) → SiBr2I2* + 4 H2(g)", "rev-vdW-DF2": -3.69, "r²SCAN+rVV10": -3.67, "optB88-vdW": -3.87, "RPBE": -2.34, "range": "1.53 eV, 45% of their mean size (0.20 eV without RPBE)", "signs": "agree"}, "desorption": {"about": "Whole, by detailed balance with an ideal gas, assuming that every collision sticks with no barrier, on 15 sites a nm². It may react sooner. The adsorbate's atoms vibrate harmonically on a rigid slab, with imaginary modes and those under 50 cm⁻¹ raised to that, which understates the entropy of what is loosely bound.", "°C": [200, 300, 400], "rev-vdW-DF2_zero_point_change_on_adsorbing_eV": 0.0, "free_energy_of_adsorption_at_10_Pa_eV": {"rev-vdW-DF2": [0.46, 0.73, 0.99], "r²SCAN+rVV10": [0.59, 0.86, 1.12], "optB88-vdW": [0.37, 0.63, 0.89]}, "log10_rate_constant_per_s": {"rev-vdW-DF2": [8.5, 9.9, 10.9], "r²SCAN+rVV10": [9.9, 11.1, 11.9], "optB88-vdW": [7.5, 9.1, 10.2], "range": [2.4, 2.0, 1.7]}, "unbound_at_this_structure_or_too_weakly_bound_for_a_rate_in": ["RPBE"]}, "in_rev-vdW-DF2": {"bonded": "I to 1 Si and 1 Zr", "bonds_to_the_slab_Å": {"I4–Si(s)": [2.9], "I4–Zr(s)": [3.02]}, "own_bonds_Å": {"Br1–Si2": 2.27, "Si2–Br3": 2.24, "Si2–I4": 2.71, "Si2–I5": 2.52}, "bader_charge_e": -0.28, "bader_charges_e": {"Br1": -0.61, "Si2": 1.55, "Br3": -0.61, "I4": -0.26, "I5": -0.36}, "work_function_eV": {"clean": 4.95, "with_it": 5.05}, "d_band_centre_of_the_bonded_atoms_when_clean_eV": 1.3, "largest_move_of_a_slab_atom_Å": 0.18, "wavenumbers_cm-1": "8 15 16 29 34 42 62 67 79 89 104 138 318 377 421", "poses_and_their_eV_above_it_on_the_structures_mesh": [["I to 1 Si and 1 Zr", 0.0], ["I to 1 Zr (×2)", 0.06]], "structure_Å": "Br1 0.00 0.00 3.39; Si2 2.05 0.93 3.63; Br3 2.72 0.60 5.75; I4 3.78 -0.12 1.83; I5 1.78 3.40 3.26; Zr(s) 2.88 0.50 -0.98; Si(s) 5.20 -1.06 -0.52"}, "doubts": ["Some of these results are doubtful; see the notes after them."], "notes_on_the_results": {"doubts": ["In DFT 3 of its 5 starts didn't stay whole, and the lowest of those became SiBr2I* + I*, so this minimum may be a high and short-lived one, whose energy is no guide to how strongly the face binds it."]}, "run_times": ["a search for a fragment's poses with the learned potential PET-MAD (59 atoms): 446 s on 16 vCPUs (Intel Xeon).", "relaxations with a learned potential, and not DFT (59 atoms): 16 s on one shared H100.", "rev-vdW-DF2 relaxation of a slab, 6 runs (54 to 59 atoms): 18 to 444 s each on 16 vCPUs (AMD EPYC, Intel Xeon).", "rev-vdW-DF2 single point on a slab, with a search for lower electronic states, 4 runs (54 to 59 atoms): 10 to 426 s each on 16 vCPUs (AMD EPYC, Intel Xeon).", "r²SCAN+rVV10 single point on a slab, with a search for lower electronic states, 2 runs (54 to 59 atoms): 59 to 227 s each on 16 vCPUs (AMD EPYC, Intel Xeon).", "optB88-vdW single point on a slab, with a search for lower electronic states, 2 runs (54 to 59 atoms): 22 to 75 s each on 16 vCPUs (AMD EPYC, Intel Xeon).", "RPBE single point on a slab, with a search for lower electronic states, 2 runs (54 to 59 atoms): 31 to 42 s each on 16 vCPUs (Intel Xeon).", "rev-vdW-DF2 force constants of an adsorbate by finite differences in the DFT code (59 atoms): 195 s on 16 vCPUs (AMD EPYC)."]}